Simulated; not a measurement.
{"formula": "Hg2ZnS3", "space_group": "P3m1", "property": "dielectric response", "method": {"name": "r²SCAN perturbation theory, at 0 K", "program": "dft", "known_error": "In our tests against measurements, in r²SCAN, electronic permittivities of main-group and closed-shell compounds were typically 4% too high (65 crystals), and static ones under 20 were 4% off (85, mostly measured at room temperature)."}, "notes": ["In our tests on crystals that have gaps under 1.5 eV and no Pb or Bi, the electronic permittivity was up to 40% off.", "The indices and the reflectance, at normal incidence, hold well below the gap and above the vibrations, and the polarisability is by Clausius and Mossotti's relation. A single permittivity is a mean over directions, and the single index and the reflectance follow from the mean electronic permittivity. The principal indices are listed lowest first, and the birefringence is their spread.", "Tensors have x along a and y in the plane of a and b, and a Born tensor is that of the atom at its site's listed position, with a row for each direction of the field. An element's sites are numbered in the structure's order.", "The listed frequencies are harmonic, at Γ and transverse, with each degenerate set given once. Stability away from Γ wasn't calculated.", "The static permittivity is for a cell that keeps its shape, so it leaves out any part from a piezoelectric strain.", "The values leave out spin–orbit coupling."], "caution": "Some of these results are doubtful; see the notes after them.", "values": {"static_permittivity": 16.7, "electronic_permittivity": 8.47, "ionic_permittivity": 8.21, "refractive_index": 2.91, "principal_refractive_indices": [2.894, 2.918, 2.918], "birefringence": 0.024, "reflectance_below_the_gap": 0.239, "electronic_polarisability_Å3_per_formula_unit": 24.3, "static_permittivity_tensor": [[17.8, 0, 0], [0, 17.8, 0], [0, 0, 14.4]], "electronic_permittivity_tensor": [[8.51, 0, 0], [0, 8.51, 0], [0, 0, 8.38]], "born_charges_e": [{"site": "Hg1", "mean": 2.74, "tensor": [[2.75, 0, 0], [0, 2.75, 0], [0, 0, 2.74]]}, {"site": "Hg2", "mean": 2.71, "tensor": [[2.75, 0, 0], [0, 2.75, 0], [0, 0, 2.63]]}, {"site": "Zn", "mean": 2.24, "tensor": [[2.14, 0, 0], [0, 2.14, 0], [0, 0, 2.43]]}, {"site": "S1", "mean": -2.63, "tensor": [[-2.67, 0, 0], [0, -2.67, 0], [0, 0, -2.55]]}, {"site": "S2", "mean": -2.38, "tensor": [[-2.34, 0, 0], [0, -2.34, 0], [0, 0, -2.48]]}, {"site": "S3", "mean": -2.68, "tensor": [[-2.63, 0, 0], [0, -2.63, 0], [0, 0, -2.76]]}], "infrared_active_frequencies_cm-1": [20, 42, 91, 130, 182, 216, 221, 224, 295, 321], "permittivity_that_each_adds": [0.0, 1.2, 0.0, 0.32, 4.63, 0.2, 1.65, 0.16, 0.0, 0.05], "other_optical_frequencies_cm-1": [], "highest_polar_longitudinal_frequency_cm-1": 327}, "structure": {"cell": {"a": 4.041, "c": 10.07}, "sites": [["Hg", "1a", 0, 0, 0], ["Hg", "1b", "1/3", "2/3", 0.3522], ["Zn", "1c", "2/3", "1/3", 0.67], ["S", "1a", 0, 0, 0.2503], ["S", "1b", "1/3", "2/3", 0.6041], ["S", "1c", "2/3", "1/3", 0.9]], "relaxed_in": "r²SCAN", "starting_structure": "a calculated one from the Alexandria database"}, "ground_state": {"method": "r²SCAN", "program": "dft", "energy_above_hull_meV_per_atom": 55, "magnetic_order": "none"}, "notes_on_the_results": {"notes": ["The k-mesh may be coarse for the vibrations. It wasn't refined further, since a small error in their forces would change the static permittivity by under 4%.", "The least direct gap is only 0.38 eV in r²SCAN, whose gaps are usually too narrow, so the electronic permittivity and the figures that grow with it may be too large. In our tests r²SCAN's ε∞ was 7% above measurement in GaAs, but 29% in Cu₂O, whose band edge has d states.", "Of the 8.21 that the ions add to the mean permittivity, 4.63 comes from the vibration at 182 cm⁻¹ (kinetic energy 83% S), 1.65 from that at 221 cm⁻¹ (74% S and 21% Zn) and 1.20 from that at 42 cm⁻¹ (57% Zn, 23% S and 20% Hg). The polar vibrations' mean frequency, weighted by what each adds and taken over inverse squares, is 96 cm⁻¹.", "The lowest optical vibration's kinetic energy is 91% Hg, and the highest one's 87% S and 12% Zn.", "The lowest vibration at Γ, at 20 cm⁻¹, is too near zero to tell whether the crystal would distort.", "The remaining notes are on the crystal's structure and ground state.", "In r²SCAN, a gap as narrow as this crystal's is often half the real one, or less."]}, "run_times": {"this_property": ["r²SCAN DFPT Γ-point phonons, permittivity and Born charges with their ground state (6 atoms, 243 k-points, further k-points of its own for the field's response): 54 s on 16 vCPUs (AMD EPYC)."]}}